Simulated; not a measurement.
{"formula": "BaAuZn2Al", "space_group": "Imm2", "property": "relaxed structure and formation energy", "method": {"name": "r²SCAN", "program": "our DFT code", "known_error": "On alloys and other crystals with few anions or none in our tests, it missed measured formation enthalpies by 0.05 eV per atom and volumes by 1.5% on average. Its competing phases and elements may have used any of our builds. Put on one zero, their energies agreed within 0.13 meV per atom in nine of ten, but about one magnetic run in fifty ended in another state."}, "notes": ["A learned potential took the relaxation's first steps, and DFT finished it. No distortion of lower symmetry was looked for, except any that an order of spins or orbitals brings, so the crystal may be unstable against one.", "The values with spin–orbit coupling rest on a further run, with no atom moved. All the others leave it out. In our tests on six compounds, our DFT code and VASP differed by 0.01 eV per atom on average in the coupling's effect on the formation energy.", "The hull is built from a list of measured and predicted phases of these elements, in the same method. Most of those were relaxed by a learned potential and then loosely by DFT, which in a few left the potential's cell as it was.", "In our tests the cohesive energies of 22 transition metals missed by 0.4 eV per atom on average, and a compound carries its elements' errors in proportion.", "The states at the Fermi level are averaged over about 0.1 eV.", "A label such as Zn1 counts that element's sites, in the structure's order.", "The formation energy is relative to bcc Ba, fcc Au, hcp Zn and fcc Al.", "Our list of phases has no other structure of this formula, so none was compared."], "values": {"formation_energy_eV_per_atom": -0.414, "energy_above_hull_meV_per_atom": 77, "cohesive_energy_eV_per_atom": 2.81, "band_gap_eV": 0.0, "states_at_fermi_level_per_eV_per_atom": 0.53, "unenhanced_sommerfeld_coefficient_mJ_per_K2_per_mol_of_atoms": 1.25, "density_g_per_cm3": 7.27, "volume_Å3_per_atom": 22.46, "magnetic_order": "none", "formation_energy_with_spin_orbit_eV_per_atom": -0.424, "band_gap_with_spin_orbit_eV": 0.0, "states_at_fermi_level_with_spin_orbit_per_eV_per_atom": 0.53, "dimensions_of_bonding": 3, "is_polar": true, "nearest_neighbours_Å": {"Zn–Zn": 2.59, "Au–Al": 2.62, "Ba–Zn": 3.48}, "neighbours": {"Ba": "8 Zn (4 at 3.48, 2 at 3.53 and 2 at 3.62 Å), 4 Au at 3.48 Å and 4 Al (2 at 3.57 and 2 at 3.58 Å)", "Au": "2 Al at 2.62 Å, 3 Zn (2 at 2.68 and 1 at 2.81 Å) and 4 Ba at 3.48 Å", "Zn1": "2 Zn at 2.59 Å, 2 Al at 2.65 Å, 1 Au at 2.81 Å and 4 Ba at 3.48 Å", "Zn2": "2 Zn at 2.59 Å, 2 Au at 2.68 Å, 4 Al at 3.18 Å and 4 Ba (2 at 3.53 and 2 at 3.62 Å)", "Al": "2 Au at 2.62 Å, 6 Zn (2 at 2.65 and 4 at 3.18 Å) and 4 Ba (2 at 3.57 and 2 at 3.58 Å)"}, "lowest_mixture_of_other_formulas": [{"formula": "BaZn13", "space_group": "Fm-3c", "share_of_atoms": 0.431, "formation_energy_eV_per_atom": -0.216, "structure_is_from": "the Materials Project"}, {"formula": "BaAuAl", "space_group": "P2_13", "share_of_atoms": 0.415, "formation_energy_eV_per_atom": -0.702, "structure_is_from": "OQMD"}, {"formula": "BaAu2Al2", "space_group": "C2/c", "share_of_atoms": 0.154, "formation_energy_eV_per_atom": -0.689, "structure_is_by_analogy": true}], "energy_above_that_mixture_meV_per_atom": 77}, "structure": {"cell": {"a": 4.474, "b": 4.524, "c": 11.099}, "sites": [["Ba", "2a", 0, 0, 0], ["Au", "2a", 0, 0, 0.3729], ["Zn", "2a", 0, 0, 0.6265], ["Zn", "2b", 0, 0.5, 0.2441], ["Al", "2b", 0, 0.5, 0.7505]], "relaxed_in": "r²SCAN", "before_relaxation": {"source": "a calculated one from the Alexandria database", "space_group": "Imm2", "cell": {"a": 4.523, "b": 4.58, "c": 11.176}, "sites": [["Ba", "2a", 0, 0, 0], ["Au", "2a", 0, 0, 0.3727], ["Zn", "2a", 0, 0, 0.6237], ["Zn", "2b", 0, 0.5, 0.2438], ["Al", "2b", 0, 0.5, 0.7505]]}}, "notes_on_the_results": {"notes": ["No lower state came from starting with parallel spins."]}, "run_times": {"relaxation_and_ground_state": ["The learned potential PET-MAD, first guess at the structure, which DFT may not use (5 atoms): 12 s on 4 vCPUs (AMD EPYC).", "Our DFT code, r²SCAN single point, 5 runs (5 atoms): from 11 s (288 k-points, light settings) to 24 s (864 k-points) on 4 vCPUs (Intel Xeon), summing to 99 s.", "Our DFT code, r²SCAN relaxation (5 atoms, 320 k-points, 5 steps): 37 s on 4 vCPUs (Intel Xeon).", "Our DFT code, r²SCAN single point with band energies (5 atoms, 432 k-points, bands at 327 k-points): 54 s on 4 vCPUs (Intel Xeon).", "Our DFT code, r²SCAN single point with density of states (5 atoms, 243 k-points, 1,944-point k-mesh for the density of states): 22 s on 4 vCPUs (Intel Xeon).", "Our DFT code, r²SCAN+SOC single point with density of states (5 atoms, 243 k-points, 1,944-point k-mesh for the density of states): 25 s on 16 vCPUs (AMD EPYC).", "Together these used 22 vCPU-minutes."]}}